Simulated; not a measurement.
{"formula": "Zr3Ru4Sb", "space_group": "R-3m", "property": "Mössbauer parameters", "of": {"nucleus": "99Ru"}, "method": {"name": "r²SCAN", "program": "dft", "known_error": "In our tests its isomer shifts missed 11 measured ones by 0.06 mm/s on average, of a range of 1.9."}, "notes": ["The parameters are for atoms at rest. Velocities are for the γ ray of 89.4 keV. The coupling is eQVzz, for the excited level's tabulated quadrupole moment Q of +231 mb (Stone, IAEA, INDC(NDS)-0833, 2021). A site's number counts its element's sites in the structure's order.", "The hyperfine field rests on the calculated magnetic order, leaves out its orbital and dipolar parts, which can be as large, and isn't given as a value. In our tests on two oxides, with parallel spins, it was 0.9 and 2.9 times the measured one.", "The isomer shift is against Ru metal, from the density at the nucleus by a straight line that is fitted to the measured shifts of 11 sites. Four of those are complex ions, which we calculated in salts of our own choice. We haven't compared this nucleus's calculated couplings with measured ones.", "Spin–orbit coupling is left out, which can move the gradients at and beside Sb. In our tests it moved some heavy elements' by next to nothing, and Bi's in Bi₂Se₃ by over half.", "The gradients are those of the magnetic state, whose order, uneven filling of the orbitals or slight distortion can give a site a gradient or an asymmetry that the structure's symmetry forbids.", "The remaining notes are on the crystal's structure and ground state.", "The magnetic orders were compared without spin–orbit coupling, which is strong on Ru, and can change which is lowest."], "caution": "The crystal's structure or ground state is in some doubt; see the notes after the results.", "structure": {"cell": {"a": 4.574, "c": 22.631}, "sites": [["Zr", "3a", 0, 0, 0], ["Zr", "6c", 0, 0, 0.2479], ["Ru", "6c", 0, 0, 0.123], ["Ru", "6c", 0, 0, 0.3744], ["Sb", "3b", 0, 0, 0.5]], "relaxed_in": "r²SCAN", "starting_structure": "a guess, made by putting other elements into another crystal's structure, and relaxing or resizing it with learned potentials"}, "values": {"sites": {"Ru1": {"isomer_shift_mm_per_s": -0.49, "quadrupole_coupling_mm_per_s": 0.05, "Vzz_1e21_V_per_m2": 0.6, "asymmetry": 0, "Vzz_axis": "along c (towards a neighbouring Zr)", "contact_hyperfine_field_T": null}, "Ru2": {"isomer_shift_mm_per_s": -0.23, "quadrupole_coupling_mm_per_s": -0.05, "Vzz_1e21_V_per_m2": -0.7, "asymmetry": 0, "Vzz_axis": "along c (along its bonds to Sb and Zr)", "contact_hyperfine_field_T": null}}, "mean_isomer_shift_mm_per_s": -0.36}, "ground_state": {"method": "r²SCAN", "program": "dft", "energy_above_hull_meV_per_atom": 57, "magnetic_order": "ferromagnetic"}, "notes_on_the_results": {"notes": ["At Ru1 the calculation gives a contact hyperfine field of −8.6 T, counted as positive along the crystal's net spin moment.", "At Ru2 the calculation gives a contact hyperfine field of −7.6 T, counted as positive along the crystal's net spin moment.", "By Löwdin's projections, Ru1's d orbitals hold 7.57 electrons, and dxy + dx²−y² − (dxz + dyz)/2 − dz² is +0.01, with z along the axis of Vzz; Ru2's d orbitals hold 7.44 electrons, and dxy + dx²−y² − (dxz + dyz)/2 − dz² is 0.00, with z along the axis of Vzz. These counts move charge from anions to cations, so they compare only between sites with like neighbours, and to about 0.03 electron. A positive imbalance makes Vzz more positive, but uneven p orbitals, which aren't counted, often outweigh it.", "The remaining notes are on the crystal's structure and ground state.", "DFT often gives a metal weak moments that the real one lacks, so this one's may not be real."]}, "run_times": {"this_property": ["r²SCAN single point with electric field gradients, 2 runs (8 atoms, spin-polarised): 25 s (1,372 k-points) and 47 s (2,916 k-points) on 16 vCPUs (AMD EPYC).", "r²SCAN single point (8 atoms, 864 k-points, spin-polarised): 23 s on 16 vCPUs (AMD EPYC).", "Together these used 25 vCPU-minutes."]}}